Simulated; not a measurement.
{"formula": "Sr2ZrGeS5", "space_group": "Cmc2_1", "property": "electric field gradients and quadrupole couplings", "method": {"name": "r²SCAN", "program": "dft", "known_error": "In our tests on 74 crystals, 83 quadrupole couplings of various elements lay typically 10% from the measured ones, and within 25% four times in five, though small ones can be far off."}, "notes": ["The gradients are for atoms at rest. Vzz is the tensor's principal value of largest size. A coupling is the size of eQVzz/h, for the isotope's tabulated quadrupole moment Q (Stone, IAEA, INDC(NDS)-0833, 2021). A site's number counts its element's sites in the structure's order."], "caution": "Some of these results are doubtful; see the notes after them.", "structure": {"cell": {"a": 3.97, "b": 16.966, "c": 13.162}, "sites": [["Sr", "4a", 0, 0.0884, 0], ["Sr", "4a", 0, 0.1331, 0.3453], ["Zr", "4a", 0, 0.221, 0.6163], ["Ge", "4a", 0, 0.446, 0.2066], ["S", "4a", 0, 0.0771, 0.5853], ["S", "4a", 0, 0.2637, 0.9824], ["S", "4a", 0, 0.3057, 0.2443], ["S", "4a", 0, 0.3667, 0.6632], ["S", "4a", 0, 0.4993, 0.8832]], "relaxed_in": "r²SCAN", "starting_structure": "a calculated one from the Alexandria database"}, "values": {"sites": {"Sr1": {"Vzz_1e21_V_per_m2": -5.65, "asymmetry": 0.69, "isotope": "87Sr", "quadrupole_coupling_size_MHz": 41.6, "highest_NQR_line_MHz": 6.66}, "Sr2": {"Vzz_1e21_V_per_m2": 1.29, "asymmetry": 0.22, "isotope": "87Sr", "quadrupole_coupling_size_MHz": 9.54, "highest_NQR_line_MHz": 1.58}, "Zr": {"Vzz_1e21_V_per_m2": -9.9, "asymmetry": 0.4, "isotope": "91Zr", "quadrupole_coupling_size_MHz": 42.1, "highest_NQR_line_MHz": 12.3}, "Ge": {"Vzz_1e21_V_per_m2": -5.19, "asymmetry": 0.94, "isotope": "73Ge", "quadrupole_coupling_size_MHz": 24.6, "highest_NQR_line_MHz": 3.79}, "S1": {"Vzz_1e21_V_per_m2": -6.96, "asymmetry": 0.0, "Vzz_axis": "towards a neighbouring Zr", "isotope": "33S", "quadrupole_coupling_size_MHz": 11.7, "highest_NQR_line_MHz": 5.84}, "S2": {"Vzz_1e21_V_per_m2": -3.74, "asymmetry": 0.99, "isotope": "33S", "quadrupole_coupling_size_MHz": 6.28, "highest_NQR_line_MHz": 3.61}, "S3": {"Vzz_1e21_V_per_m2": 5.96, "asymmetry": 0.47, "Vzz_axis": "towards a neighbouring Ge", "isotope": "33S", "quadrupole_coupling_size_MHz": 9.99, "highest_NQR_line_MHz": 5.17}, "S4": {"Vzz_1e21_V_per_m2": 1.45, "asymmetry": 0.99, "isotope": "33S", "quadrupole_coupling_size_MHz": 2.43, "highest_NQR_line_MHz": 1.4}, "S5": {"Vzz_1e21_V_per_m2": 4.66, "asymmetry": 0.1, "Vzz_axis": "towards a neighbouring Ge", "isotope": "33S", "quadrupole_coupling_size_MHz": 7.82, "highest_NQR_line_MHz": 3.91}}}, "ground_state": {"method": "r²SCAN", "program": "dft", "energy_above_hull_meV_per_atom": 121, "magnetic_order": "none"}, "notes_on_the_results": {"notes": ["By Löwdin's projections, S1's p orbital along the axis of Vzz holds 1.63 electrons, and the two across it 1.47 each on average; S3's p orbital along the axis of Vzz holds 1.44 electrons, and the two across it 1.62 each on average; S5's p orbital along the axis of Vzz holds 1.47 electrons, and the two across it 1.64 each on average. These counts move charge from anions to cations, so they compare only between sites with like neighbours, and to about 0.03 electron. In our tests an imbalance of under 0.2 electron followed the gradient poorly.", "Where the asymmetry is near 1, Vzz's sign and axis say little.", "The remaining notes are on the crystal's structure and ground state.", "In r²SCAN, a gap as narrow as this crystal's is often half the real one, or less."]}, "run_times": {"this_property": ["r²SCAN single point with electric field gradients (18 atoms, 120 k-points): 15 s on 16 vCPUs (AMD EPYC).", "r²SCAN single point (18 atoms, 120 k-points): 18 s on 16 vCPUs (AMD EPYC).", "Together these used 8.8 vCPU-minutes."]}}